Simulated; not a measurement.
{"formula": "NbVMoFe", "space_group": "F-43m", "property": "Bader charges", "method": {"name": "r²SCAN, with Bader's analysis of the density", "program": "our DFT code", "known_error": "In our tests on over 100 crystals, our DFT code's and VASP's mean charges of an element differed by 0.01 e in the median, and by about 0.3 e at most, in perchlorates, where our DFT code's match a calculation with all the electrons."}, "notes": ["A Bader charge is not an oxidation state: in a salt it's usually smaller, and in an alloy it also counts how the atoms share the space.", "Our own script averages the atoms' charges, and gives any maximum of the density on a bond between two like atoms of a non-metal or metalloid to those atoms.", "Electrons between the atoms, as in an electride, count as an atom's unless the density has a maximum there.", "The remaining notes are on the crystal's structure and ground state.", "r²SCAN puts the magnetic metals Cr, Fe and Co too low in energy beside many of their compounds, so one that has been made can seem unstable, most of all where that element is among its competing phases.", "r²SCAN can give a metal moments that are too large, or that the real one lacks, and can choose the wrong order."], "values": {"mean_charges_e": {"Nb": 0.62, "V": 0.74, "Mo": -0.77, "Fe": -0.6}, "mean_basin_volumes_Å3": {"Nb": 14.7, "V": 11.2, "Mo": 18.5, "Fe": 14.5}}, "structure": {"cell": {"a": 6.177}, "sites": [["Nb", "4a", 0, 0, 0], ["V", "4b", 0.5, 0.5, 0.5], ["Mo", "4c", 0.25, 0.25, 0.25], ["Fe", "4d", 0.75, 0.75, 0.75]], "relaxed_in": "r²SCAN", "starting_structure": "a calculated one from the Alexandria database"}, "ground_state": {"method": "r²SCAN", "program": "our DFT code", "energy_above_hull_meV_per_atom": 118, "magnetic_order": "ferrimagnetic"}, "run_times": {"this_property": ["Our DFT code, r²SCAN single point with Bader charges (4 atoms, 15×15×15 k-mesh, spin-polarised): 76 s on 4 vCPUs (Intel Xeon)."]}}